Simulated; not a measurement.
{"formula": "Ba2BiFeSe5", "space_group": "Pnma", "property": "a calculation that gave no result", "of": {"calculation": "the electrons' response", "settings": {"functional": "hse06"}}, "method": {"name": "the electrons' response in HSE06, for the crystal as relaxed in r²SCAN+rVV10", "program": "dft"}, "notes": ["The remaining notes are on the crystal's structure and ground state.", "Without a U, the gap in r²SCAN+rVV10 of a compound with moments on an open d shell can be several times too narrow.", "r²SCAN+rVV10 can choose the wrong magnetic order, or give one to a crystal that really has none."], "structure": {"cell": {"a": 12.631, "b": 9.175, "c": 9.185}, "sites": [["Ba", "8d", 0.1761, 0.0089, 0.1157], ["Bi", "4c", 0.4793, 0.25, 0.9724], ["Fe", "4c", 0.4022, 0.25, 0.3293], ["Se", "4c", 0.0052, 0.25, 0.961], ["Se", "4c", 0.2199, 0.25, 0.3857], ["Se", "4c", 0.2802, 0.25, 0.8709], ["Se", "8d", 0.0585, 0.5386, 0.6851]], "relaxed_in": "r²SCAN+rVV10", "starting_structure": "a calculated one from the Materials Cloud three-dimensional crystals database, as copied in the data set Massive Atomic Diversity"}, "ground_state": {"method": "r²SCAN+rVV10", "program": "dft", "energy_above_hull_meV_per_atom": 0, "magnetic_order": "antiferromagnetic"}, "notes_on_the_results": {"notes": ["This cell's response would need more memory than we allow."]}, "run_times": {"this_calculation": ["HSE06 single point (72 atoms, 9 k-points, spin-polarised): 14 min on 16 vCPUs (AMD EPYC).", "HSE06 DFPT permittivity and Born charges with their ground state, out of memory (72 atoms, 9 k-points, spin-polarised): 1.9 h on 32 vCPUs (AMD EPYC).", "Together these used 63 vCPU-hours."]}}